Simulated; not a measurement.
{"material": "Hf0.5Zr0.5O2 with Ba on 3.12% of the cation sites and compensating vacancies on 1.56% of the O sites, as a (111) film at +2% biaxial strain", "wanted": "its permittivity, stiffness and piezoelectric constants", "series": ["Hf0.5Zr0.5O2 with 1 X on cation sites and 1 anion vacancy, in a cell of 32 formula units, as a (111) film at +2% strain: the element X changes", "Hf0.5Zr0.5O2 with 1 Ba on cation sites and 1 anion vacancy, in a cell of 32 formula units, as a (111) film: the strain changes", "Fluorite oxides with 1 Ba on cation sites and 1 anion vacancy, in a cell of 32 formula units, as a (111) film at +2% strain: the host changes", "Hf0.5Zr0.5O2 with n Ba on cation sites and n anion vacancies, in a cell of 32 formula units, as a (111) film at +2% strain: the number n changes"], "method": "Plane-wave PAW DFT in our DFT code, at 0 K, in a neutral periodic cell of 32 formula units, Zr16Hf15BaO63, with a smooth cutoff centred at 570 eV (510 in HSE06). Structures were searched with the learned potential PET-MAD, and relaxed on the forces of r²SCAN+rVV10. The cations are in one fixed quasi-random arrangement. Vacancies and guest anions are on the lowest sites that a search of each stress-free phase found. The search for the tetragonal phase leans against forms in which Hf and Zr lose their eighth bond, so such a form can lie lower. The film is a bulk cell with no surfaces, whose plane is held at this strain from the same composition's stress-free polar phase (positive is tensile). It can stretch and shear out of that plane. The other phases are clamped to that plane, each in the lowest of the orientations that fit it best. One that wasn't found may last in an orientation that fits less well. Values in r²SCAN, PBEsol and LDA are each relaxed again in that functional, on its own lattice. Gaps are between the last filled and the first empty level on four k-points that include Γ, after a search for lower electronic states, and HSE06's are on the r²SCAN+rVV10 structures. Optical permittivities and Born charges are by perturbation theory, on k-points that our DFT code refines. The ions' harmonic response, the stiffness and the Berry phases are by finite differences on the k-point (¼, ¼, ¼).", "definitions": "Permittivities are relative and at fixed strain, stiffnesses are at fixed field, and piezoelectric constants are the proper ones. All are those of one domain, with no part from moving walls, hopping defects or a change of phase. Axes 1, 2 and 3 are x, y and z, which lie along or near each cell's a, b and c. In the polar phase a is the long axis, and c points along the polarisation as counted from the fluorite structure. The tetragonal phase has a cell like the fluorite's, and its fourfold axis is that of its largest shift, which is usually a. d33f is along the normal of the film, with the plane across it clamped. A mean is a third of the trace. Stiffnesses are the slopes of the stress in the strained state, and C13 is that of σ3. The effective polar frequency is that at which one vibration with all the Born charges' strength would give the ions' part of the permittivity. The shifts are means along axis 3, for a field or a strain along it, and linearity is tested only there. Coordinations are Hoppe's effective ones.", "known_errors": ["Mean errors of r²SCAN+rVV10 against measurements at room temperature, with marks that were set beforehand: monoclinic and polar fluorites' static permittivity, 17% on 4 values (mark 25%); bulk yttria-stabilised zirconia's static permittivity, 21% on 4 values (mark 20%) and 44% on 1 change with doping, which misses; doped tetragonal and cubic films' static permittivity, 41% on 6 values (mark 25%), which misses; yttria-stabilised zirconia's optical permittivity, 9% on 1 value (mark 10%).", "For HfO2 and its alloys alone, the sizes were off by these amounts: static permittivity −31 to +145% (8 values).", "For ZrO2 and its alloys alone, the sizes were off by these amounts: static permittivity −11 to +27% (6 values); optical permittivity +9% (1 value).", "Laboratories differ by up to about half on these permittivities. Stiffnesses, piezoelectric constants, strained films and uncompensated vacancies weren't checked against measurements.", "Against denser k-meshes, in one or two doped cells, the semilocal permittivities, stiffnesses and e33 moved by 0.2% at most, and the shears' e by under 2%, but the one k-point splits tetragonal HfO2's two equal principal values by up to 6%.", "In 16 polar cells VASP, along our DFT code's patterns of shifts, differed on average by 2.9% in the ions' part of ε33, 3.7% in e33 and 0.6% in C33.", "In 3 doped hafnias, the standard deviation between two or three quasi-random arrangements was 0 to 2% in the monoclinic phase's mean static permittivity, 1 to 5% in the polar one's, 18 to 39% in the tetragonal one's and 7 to 43% in e33.", "In 5 doped zirconias, the standard deviation between two or three quasi-random arrangements was 0 to 1% in the monoclinic phase's mean static permittivity, 1 to 10% in the polar one's, 2 to 7% in the tetragonal one's and 3 to 32% in e33."], "doubts": ["Some of these results are doubtful; see the notes after them."], "phases": {"polar orthorhombic (Pca2₁)": {"mean_static_permittivity": {"r²SCAN+rVV10": 25.7, "r²SCAN": 26.9, "PBEsol": 27.2, "LDA": 25.2}, "static_permittivity_normal_to_the_film": {"r²SCAN+rVV10": 23.9, "r²SCAN": 24.9, "PBEsol": 25.3, "LDA": 23.7}, "static_permittivity_11_22_33": {"r²SCAN+rVV10": [21.8, 27.1, 28.0], "r²SCAN": [22.3, 28.7, 29.6], "PBEsol": [23.3, 29.3, 29.0], "LDA": [22.0, 27.0, 26.7]}, "mean_optical_permittivity": {"r²SCAN+rVV10": 4.86, "r²SCAN": 4.83, "PBEsol": 5.29, "LDA": 5.3}, "e33_C_per_m2": {"r²SCAN+rVV10": -1.46, "r²SCAN": -1.51, "PBEsol": -1.38, "LDA": -1.42}, "e31_C_per_m2": {"r²SCAN+rVV10": -2.42, "r²SCAN": -3.07, "PBEsol": -2.31, "LDA": -1.65}, "e32_C_per_m2": {"r²SCAN+rVV10": -1.94, "r²SCAN": -2.07, "PBEsol": -1.85, "LDA": -1.69}, "e15_C_per_m2": {"r²SCAN+rVV10": -0.45, "r²SCAN": -0.58, "PBEsol": -0.46, "LDA": -0.3}, "e24_C_per_m2": {"r²SCAN+rVV10": 0.57, "r²SCAN": 0.51, "PBEsol": 0.61, "LDA": 0.67}, "d33f_pm_per_V": {"r²SCAN+rVV10": -1.75, "r²SCAN": -2.28, "PBEsol": -1.53, "LDA": -0.99}, "C11_C22_C33_GPa": {"r²SCAN+rVV10": [294, 350, 355], "r²SCAN": [248, 345, 350], "PBEsol": [286, 338, 341], "LDA": [338, 358, 358]}, "C23_C13_C12_GPa": {"r²SCAN+rVV10": [108, 78, 102], "r²SCAN": [103, 60, 83], "PBEsol": [106, 80, 102], "LDA": [115, 102, 126]}, "C44_C55_C66_GPa": {"r²SCAN+rVV10": [82, 68, 103], "r²SCAN": [80, 58, 96], "PBEsol": [76, 63, 97], "LDA": [82, 74, 107]}, "gap_eV": {"r²SCAN+rVV10": 4.28, "r²SCAN": 4.29, "PBEsol": 3.77, "LDA": 3.77, "HSE06": 5.37}, "lattice_constants_A": {"r²SCAN+rVV10": [5.318, 5.086, 5.121], "r²SCAN": [5.336, 5.099, 5.137], "PBEsol": [5.307, 5.081, 5.113], "LDA": [5.259, 5.043, 5.07]}, "what_explains_them_in_r²SCAN+rVV10": {"angles_deg": [91.4, 91.4, 91.3], "volume_per_cation_site_A3": 34.6, "density_g_per_cm3": 7.922, "by_element": {"Ba": {"coordination": 7.0, "bond_A": 2.611, "bader_charge_e": 1.54, "mean_born_charge_e": 2.83, "shift_against_O_pm_per_MV_per_cm": 0.71, "shift_against_O_pm_per_percent_of_strain": -2.18}, "Hf": {"coordination": 6.6, "bond_A": 2.138, "bader_charge_e": 2.73, "mean_born_charge_e": 5.24, "shift_against_O_pm_per_MV_per_cm": 0.97, "shift_against_O_pm_per_percent_of_strain": -1.06}, "Zr": {"coordination": 6.5, "bond_A": 2.15, "bader_charge_e": 2.68, "mean_born_charge_e": 5.29, "shift_against_O_pm_per_MV_per_cm": 1.02, "shift_against_O_pm_per_percent_of_strain": -1.1}, "O": {"coordination": 3.3, "bond_A": 2.145, "bader_charge_e": -1.36, "mean_born_charge_e": -2.64}}, "mean_stress_in_the_plane_GPa": 6.1, "anions'_mean_polar_shift_A": 0.268, "vacancies'_and_guest_anions'_sites": [{"what": "anion vacancy", "bonded_sites": ["Ba", "Hf", "Zr"], "nearest_dopant_A": 2.0}], "effective_polar_frequency_per_cm": 281, "ions'_part_of_the_permittivity_33": {"linear": 23.2, "between fields of ±1 MV/cm": 23.3}, "with_the_ions_clamped": {"e33_C_per_m2": 0.59, "C33_GPa": 407}, "ions'_part_of_e33_C_per_m2": {"linear": -2.04, "between strains of ±0.5%": -2.05}}}, "tetragonal (P4₂/nmc)": {"orientation": "It has its fourfold axis at about 55° to the film's normal.", "mean_static_permittivity": {"r²SCAN+rVV10": 30.9, "r²SCAN": 30.3, "PBEsol": 32.2, "LDA": 28.6}, "static_permittivity_normal_to_the_film": {"r²SCAN+rVV10": 25.6, "r²SCAN": 26.4, "PBEsol": 27.1, "LDA": 26.3}, "static_permittivity's_principal_values": {"r²SCAN+rVV10": [25.0, 26.2, 41.4], "r²SCAN": [25.2, 27.1, 38.6], "PBEsol": [26.7, 27.7, 42.2], "LDA": [24.1, 28.5, 33.1]}, "mean_optical_permittivity": {"r²SCAN+rVV10": 4.87, "r²SCAN": 4.84, "PBEsol": 5.3, "LDA": 5.3}, "gap_eV": {"r²SCAN+rVV10": 4.29, "r²SCAN": 4.32, "PBEsol": 3.77, "LDA": 3.68, "HSE06": 5.43}, "lattice_constants_A": {"r²SCAN+rVV10": [5.169, 5.136, 5.191], "r²SCAN": [5.178, 5.15, 5.212], "PBEsol": [5.159, 5.129, 5.182], "LDA": [5.104, 5.091, 5.126]}, "share_of_Hf_and_Zr_with_eight_bonds_of_those_that_vacancies_allow": {"r²SCAN+rVV10": 0.15, "r²SCAN": 0.15, "PBEsol": 0.15, "LDA": 0.26}, "what_explains_them_in_r²SCAN+rVV10": {"angles_deg": [90.1, 92.4, 92.5], "volume_per_cation_site_A3": 34.39, "density_g_per_cm3": 7.971, "by_element": {"Ba": {"coordination": 8.4, "bond_A": 2.652, "bader_charge_e": 1.55, "mean_born_charge_e": 2.79, "shift_against_O_pm_per_MV_per_cm": 0.57}, "Hf": {"coordination": 6.4, "bond_A": 2.129, "bader_charge_e": 2.73, "mean_born_charge_e": 5.24, "shift_against_O_pm_per_MV_per_cm": 0.74}, "Zr": {"coordination": 6.6, "bond_A": 2.154, "bader_charge_e": 2.69, "mean_born_charge_e": 5.33, "shift_against_O_pm_per_MV_per_cm": 0.88}, "O": {"coordination": 3.3, "bond_A": 2.145, "bader_charge_e": -1.36, "mean_born_charge_e": -2.65}}, "mean_stress_in_the_plane_GPa": 3.8, "anions'_mean_tetragonal_shift_along_a_b_c_A": [0.1, 0.03, 0.23], "vacancies'_and_guest_anions'_sites": [{"what": "anion vacancy", "bonded_sites": ["Ba", "Hf", "Hf", "Hf"], "nearest_dopant_A": 2.1}], "effective_polar_frequency_per_cm": 252, "ions'_part_of_the_permittivity_33": {"linear": 20.4, "between fields of ±1 MV/cm": 20.4}}}, "monoclinic (P2₁/c)": {"orientation": "It has its long axis (when stress-free) at about 55° to the film's normal, its twofold axis at about 55° to the film's normal and the normal within its obtuse angle.", "mean_static_permittivity": {"r²SCAN+rVV10": 19.9, "r²SCAN": 20.3, "PBEsol": 20.9, "LDA": 19.7}, "static_permittivity_normal_to_the_film": {"r²SCAN+rVV10": 21.1, "r²SCAN": 21.5, "PBEsol": 21.9, "LDA": 20.7}, "static_permittivity's_principal_values": {"r²SCAN+rVV10": [16.9, 21.2, 21.7], "r²SCAN": [16.9, 21.8, 22.3], "PBEsol": [17.4, 22.3, 22.9], "LDA": [16.8, 20.9, 21.5]}, "mean_optical_permittivity": {"r²SCAN+rVV10": 4.86, "r²SCAN": 4.82, "PBEsol": 5.28, "LDA": 5.29}, "gap_eV": {"r²SCAN+rVV10": 4.3, "r²SCAN": 4.34, "PBEsol": 3.8, "LDA": 3.78, "HSE06": 5.38}, "lattice_constants_A": {"r²SCAN+rVV10": [5.138, 5.331, 4.968], "r²SCAN": [5.16, 5.341, 4.981], "PBEsol": [5.131, 5.327, 4.957], "LDA": [5.081, 5.289, 4.917]}, "what_explains_them_in_r²SCAN+rVV10": {"angles_deg": [90.3, 95.4, 90.6], "volume_per_cation_site_A3": 33.87, "density_g_per_cm3": 8.094, "by_element": {"Ba": {"coordination": 6.3, "bond_A": 2.581, "bader_charge_e": 1.52, "mean_born_charge_e": 2.89, "shift_against_O_pm_per_MV_per_cm": 0.63}, "Hf": {"coordination": 6.6, "bond_A": 2.123, "bader_charge_e": 2.71, "mean_born_charge_e": 5.19, "shift_against_O_pm_per_MV_per_cm": 0.55}, "Zr": {"coordination": 6.6, "bond_A": 2.137, "bader_charge_e": 2.67, "mean_born_charge_e": 5.25, "shift_against_O_pm_per_MV_per_cm": 0.6}, "O": {"coordination": 3.3, "bond_A": 2.129, "bader_charge_e": -1.35, "mean_born_charge_e": -2.62}}, "mean_stress_in_the_plane_GPa": -2.0, "vacancies'_and_guest_anions'_sites": [{"what": "anion vacancy", "bonded_sites": ["Ba", "Hf", "Zr"], "nearest_dopant_A": 2.1}], "effective_polar_frequency_per_cm": 334, "ions'_part_of_the_permittivity_33": {"linear": 15.9, "between fields of ±1 MV/cm": 15.9}}}}, "changes": {"from": "Hf0.5Zr0.5O2 with Ba on 3.12% of the cation sites and compensating vacancies on 1.56% of the O sites, as a (111) film at 0% biaxial strain", "the polar phase's static permittivity normal to the film": {"r²SCAN+rVV10": 0.6, "r²SCAN": 0.8, "PBEsol": 0.6, "LDA": 0.6, "methods_agree_on_the_sign": "yes"}, "the polar phase's e33, in C/m²": {"r²SCAN+rVV10": 0.09, "r²SCAN": -0.14, "PBEsol": 0.08, "LDA": 0.27, "methods_agree_on_the_sign": "no"}, "the polar phase's d33 with its plane clamped, in pm/V": {"r²SCAN+rVV10": 0.91, "r²SCAN": 0.69, "PBEsol": 1.06, "LDA": 1.27, "methods_agree_on_the_sign": "yes"}, "the tetragonal phase's static permittivity normal to the film, with its fourfold axis at about 55° to the film's normal": {"r²SCAN+rVV10": -5.9, "r²SCAN": -4.2, "PBEsol": -6.2, "LDA": -4.6, "methods_agree_on_the_sign": "yes", "note": "In at least one method the other case's tetragonal cell is far from its pure phase."}}, "r²SCAN+rVV10_structure_of_the_polar_phase": {"cell_A": [[10.634, -0.116, -0.144], [-0.12, 10.171, -0.144], [-0.12, -0.116, 10.241]], "fractional_positions": {"Ba": "0.0093 0.0283 0.0135", "Hf": "0.9802 0.9874 0.5009; 0.0148 0.7545 0.2473; 0.9798 0.4957 0.5032; 0.0159 0.2618 0.7387; 0.7332 0.7577 0.5011; 0.7289 0.2542 0.4991; 0.5175 0.7549 0.7483; 0.5145 0.7555 0.2473; 0.4880 0.4925 0.9984; 0.4815 0.4897 0.4971; 0.5150 0.2563 0.7460; 0.2647 0.9884 0.2549; 0.2379 0.7528 0.9997; 0.2307 0.7572 0.5010; 0.2523 0.2627 0.9871", "Zr": "0.0124 0.7596 0.7533; 0.9826 0.4831 0.9973; 0.0061 0.2670 0.2691; 0.7675 0.9912 0.7499; 0.7625 0.9902 0.2537; 0.7414 0.7606 0.0018; 0.7638 0.4915 0.7512; 0.7637 0.4955 0.2488; 0.7275 0.2564 0.0001; 0.4868 0.9848 0.9988; 0.4817 0.9859 0.5019; 0.5106 0.2564 0.2492; 0.2645 0.9861 0.7543; 0.2669 0.4965 0.7451; 0.2629 0.4927 0.2458; 0.2354 0.2526 0.4976", "O": "0.8619 0.8549 0.8703; 0.8835 0.8561 0.6243; 0.8610 0.8562 0.3797; 0.8783 0.8436 0.1349; 0.9331 0.5893 0.8253; 0.8176 0.5931 0.5725; 0.9317 0.5909 0.3267; 0.8165 0.5849 0.0695; 0.8607 0.3524 0.8736; 0.8840 0.3587 0.6230; 0.8592 0.3568 0.3769; 0.8886 0.3523 0.1266; 0.9253 0.1003 0.7897; 0.8112 0.0865 0.5547; 0.9343 0.0886 0.3156; 0.7951 0.0992 0.0828; 0.6137 0.8909 0.8763; 0.6329 0.8896 0.6247; 0.6099 0.8890 0.3761; 0.6330 0.8915 0.1256; 0.6812 0.6563 0.8201; 0.5681 0.6551 0.5717; 0.6803 0.6572 0.3225; 0.5700 0.6568 0.0750; 0.6110 0.3930 0.8737; 0.6339 0.3899 0.6244; 0.6100 0.3924 0.3764; 0.6336 0.3921 0.1247; 0.6743 0.1552 0.8216; 0.5657 0.1556 0.5732; 0.6755 0.1577 0.3226; 0.5515 0.1601 0.0708; 0.3681 0.8518 0.8760; 0.3829 0.8549 0.6275; 0.3602 0.8534 0.3762; 0.3891 0.8598 0.1263; 0.4346 0.5937 0.8250; 0.3190 0.5931 0.5715; 0.4305 0.5901 0.3207; 0.3192 0.5870 0.0708; 0.3677 0.3590 0.8663; 0.3873 0.3559 0.6191; 0.3577 0.3575 0.3685; 0.3882 0.3596 0.1185; 0.4251 0.0964 0.8282; 0.3151 0.0897 0.5734; 0.4279 0.0915 0.3255; 0.2891 0.0902 0.0744; 0.1287 0.8790 0.8714; 0.1306 0.8952 0.6234; 0.1103 0.8902 0.3776; 0.1489 0.8664 0.1378; 0.1803 0.6486 0.8262; 0.0701 0.6570 0.5770; 0.1818 0.6525 0.3284; 0.0748 0.6382 0.0826; 0.1171 0.3876 0.8769; 0.1359 0.3919 0.6230; 0.1108 0.3984 0.3783; 0.1333 0.3478 0.1230; 0.1732 0.1514 0.8281; 0.0652 0.1618 0.5628; 0.1746 0.1538 0.3181"}}, "notes_on_the_results": {"doubts": ["In every method the tetragonal cell has distorted with the cell's own period, and only 15 to 26% of the Hf and Zr that could have eight bonds keep them. That can halve its permittivity."]}, "run_times": ["one phase's search with PET-MAD, and its r²SCAN+rVV10 relaxations in our DFT code, 3 runs (95 atoms): 437 to 1,236 s each on 4 vCPUs (AMD EPYC).", "one phase's search with PET-MAD, and its r²SCAN+rVV10 relaxations in our DFT code, 3 runs (95 atoms): 582 to 2,456 s each on 8 vCPUs (AMD EPYC).", "one phase's r²SCAN+rVV10 relaxations in our DFT code as a clamped film, with starts and steps from PET-MAD, 3 runs (95 atoms): 96 to 309 s each on 8 vCPUs (AMD EPYC).", "r²SCAN+rVV10 relaxations and responses to fields and strains, for 3 phases, in our DFT code (95 atoms): 3,241 s on 16 vCPUs (AMD EPYC).", "the phases relaxed again in r²SCAN, in our DFT code, with steps from PET-MAD (95 atoms): 458 s on 8 vCPUs (Intel Xeon).", "r²SCAN relaxations and responses to fields and strains, for 3 phases, in our DFT code (95 atoms): 3,510 s on 16 vCPUs (Intel Xeon).", "the phases relaxed again in PBEsol, in our DFT code, with steps from PET-MAD (95 atoms): 355 s on 8 vCPUs (Intel Xeon).", "PBEsol relaxations and responses to fields and strains, for 3 phases, in our DFT code (95 atoms): 1,859 s on 16 vCPUs (AMD EPYC).", "the phases relaxed again in LDA, in our DFT code, with steps from PET-MAD (95 atoms): 521 s on 8 vCPUs (Intel Xeon).", "LDA relaxations and responses to fields and strains, for 3 phases, in our DFT code (95 atoms): 1,794 s on 16 vCPUs (Intel Xeon).", "HSE06 single points in our DFT code, with a search for lower electronic states (95 atoms): 29 s on one H100."]}